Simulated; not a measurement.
{"formula": "ZnSO4", "space_group": "Pnma", "property": "point defect", "of": {"defect": "interstitial O"}, "method": {"name": "r²SCAN supercell at one k-point, searched from several starting structures in PBEsol, relaxed in VASP, given its energies by single points in our DFT code, corrected for its size, and set against HSE06's band edges", "program": "VASP 6.6.1 for the supercells' structures, with our DFT code for their energies, our DFT code for the band edges and the permittivity, and pydefect 0.10.1 for the correction", "known_error": "This sort of defect wasn't checked systematically, but donors' levels deeper than 0.1 eV were 0.4 eV from measured ones on average, and anion vacancies' 0.6 eV; formation energies were 0.5 eV off for Schottky and Frenkel pairs, nearly all in halides, and a like calculation of neutral oxygen vacancies was 0.8 eV off. All those tests but the oxygen vacancies' had VASP's energies for the supercells, and not our DFT code's. The cells weren't relaxed again in our DFT code, which would usually change the energies only slightly."}, "notes": ["The remaining notes are on the crystal's structure and ground state.", "The gap in r²SCAN is typically 20 to 30% too narrow, by our tests."], "caution": "Some of these results are doubtful; see the notes after them.", "structure": {"cell": {"a": 8.615, "b": 6.678, "c": 4.763}, "sites": [["Zn", "4a", 0, 0, 0], ["S", "4c", 0.1785, 0.25, 0.4709], ["O", "4c", 0.1261, 0.25, 0.7676], ["O", "4c", 0.353, 0.25, 0.453], ["O", "8d", 0.125, 0.0663, 0.3331]], "relaxed_in": "r²SCAN", "starting_structure": "a measured one from the Crystallography Open Database"}, "values": {"host_band_gap_eV": 6.23, "stable_charges": [2, 1, 0, -2], "transition_levels": [{"charges": "+2/+1", "above_valence_band_eV": 0.98, "below_conduction_band_eV": 5.25}, {"charges": "+1/0", "above_valence_band_eV": 1.48, "below_conduction_band_eV": 4.75}, {"charges": "0/-2", "above_valence_band_eV": 3.4, "below_conduction_band_eV": 2.84}], "formation_energy_with_fermi_level_at_valence_band_top_eV": {"+2": 0.85, "+1": 1.84, "0": 3.32, "-2": 10.11}, "formation_energy_with_fermi_level_in_mid_gap_eV": 3.32, "growth_for_these_energies": {"favours_the_defect": "most", "chemical_potentials_from_elements_at_0_K_eV": {"O": -1.1}, "in_equilibrium_with": ["O₂ gas at 1000 K and 1 bar"]}, "opposite_growth": {"chemical_potentials_from_elements_at_0_K_eV": {"O": -1.86}, "in_equilibrium_with": ["solid ZnS from the Materials Project"], "adds_to_formation_energy_eV": 0.76}, "unpaired_electrons": {"+2": 0, "+1": 1, "0": 0, "-2": 0}}, "ground_state": {"method": "r²SCAN", "program": "our DFT code", "energy_above_hull_meV_per_atom": 0, "magnetic_order": "none"}, "notes_on_the_results": {"notes": ["By its imaginary polar vibration the perfect crystal would distort at 0 K, and these numbers are for the undistorted form.", "Charges from +2 to −2 were calculated, in a supercell of 96 atoms whose images lie 10.9 Å apart. There, at one mean-value k-point, away from Γ, VASP relaxed 18 defect structures with PBEsol, and then, with r²SCAN, the best at each charge that the defect held. A relaxation stops, often at its first step in the second functional, once it is predicted to gain under 4 meV more in the first or 8 meV in the second, and that gain is counted. One that runs out of steps may have up to 50 meV left. The size correction (after Kumagai and Oba) uses a static permittivity taken as 9 to 59 by axis. In our DFT code's perturbation theory with r²SCAN a polar vibration is imaginary, at 43i cm⁻¹, so the crystal has no static permittivity of its own, and that vibration is taken as real and very soft.", "Aligned by the mean electrostatic potential, HSE06's valence-band top lies 0.92 eV below r²SCAN's, and its conduction-band bottom 0.50 eV above r²SCAN's, whose gap is 4.81 eV with the supercell's settings. Unless it is said below, a deep level stays put while those edges move, so its depth changes by that edge's shift.", "The formation energies and levels are from single points in our DFT code with r²SCAN, at the same k-point, on the structures that VASP relaxed: the perfect cell's and the defect's at charges of +2, +1, 0, −1 and −2, and also as the trapped hole distorts it. The elements' energies are our DFT code's too, as the chemical potentials are. The structures, the spins, the orbitals that decide which states count and the relaxation that follows a capture are VASP's. So are r²SCAN's own gap and band edges above, and the energy by which the perfect crystal traps a carrier, which therefore compares only roughly with the energies here.", "The level (0/−2) takes more than one electron at once (negative U), and there the charge −1 lies 0.20 eV higher with its hole self-trapped (and its self-interaction taken out).", "At a charge of −2, it has 1 S at 1.67 Å and 2 Zn at 2.02 Å. At a charge of 0, it has 1 O at 1.45 Å and 1 S at 1.56 Å, and one O atom has moved 0.7 Å away from it. At a charge of +1, with one unpaired electron and 71% of the atoms' spin on two O, it has 1 O at 1.34 Å. At a charge of +2, it has 2 O at 1.44 to 1.49 Å.", "From its element at 0 K, whatever else that would form, it costs 1.10 eV less.", "The following capture's numbers are only for information, and aren't settled, since one of its two states is never stable. At a charge of −1 the defect can capture an electron from the conduction-band bottom, which frees 3.03 eV. The atoms then move, by 6.4 amu^½ Å in mass-weighted distance, and give 2.23 eV to phonons, so the emission peaks at 0.81 eV. Of that relaxation, 0.61 eV is the correction for the cell's size, mostly for the ions' polarisation beyond it. The motion and its forces are only those within the cell. By the forces that set off that motion, the phonons' mean energy is 75 meV, and so the Huang–Rhys factor is 30. That makes the band 0.96 eV wide at half its height in the cold, and 1.02 eV at 300 K. The two states' parabolas cross 0.07 eV up, which is the classical barrier to capture without light. Any error in HSE06's gap passes into these energies. This capture is at the level (−1/−2), 3.20 eV above the valence-band top and 3.03 eV below the conduction-band bottom. That isn't among the levels above, since the state at a charge of −1 misses being stable by 0.20 eV where it comes nearest. In that state the hole traps itself. It is shared by two O, which close from 2.23 to 2.01 Å and hold 52% and 37% of its orbital.", "With the Fermi level at the valence-band top, the formation energy is 6.91 eV at a charge of −1. By these runs that charge is never stable.", "O₂ is taken as no richer than at 1000 K and 1 bar, and all else is at 0 K. With the Fermi level less than 1.18 eV below the conduction-band bottom its energy is below zero, so it would form until it had pushed the Fermi level back.", "By this method, the last hole at a charge of +2 is bound hardly more deeply, if at all, than one that traps itself in the perfect crystal, which gains 0.97 eV with its self-interaction avoided. So it may belong or pass to the host, and that charge may not be stable. Each charge's spin was chosen at a k-point that splits degenerate levels, and in PBEsol unless another came close there, so a higher one may be the true one. Only its likeliest places were calculated, so a lower one may have been missed. Only the nearest neighbours are listed, so longer bonds may be left out. HSE06 often makes so wide a gap too narrow, by a few tenths of an eV or, in the widest, by over 2 eV, so levels may lie further from one edge or both than is given, and one just inside the true gap may be missed. The edges' error also passes into the formation energies of charged states, and of those with a shallow or localised carrier.", "Another form of this crystal is 2 meV per atom lower, so this one may be unstable to a distortion that this supercell can't hold."]}, "run_times": {"this_property": ["Our DFT code, r²SCAN single point (24 atoms, 36 k-points): 9 s on 4 vCPUs (Intel Xeon 6975P-C).", "Our DFT code, HSE06 single point (24 atoms, 24 k-points): 26 s on 16 vCPUs (AMD EPYC).", "Our DFT code, r²SCAN single point with band energies (24 atoms, 90 k-points, bands at 4 k-points): 14 s on 4 vCPUs (Intel Xeon).", "Our DFT code, r²SCAN DFPT Γ-point phonons, permittivity and Born charges with their ground state (24 atoms, 36 k-points, further k-points of its own for the field's response): 46 s on 16 vCPUs (AMD EPYC).", "pydefect, finite-size charge corrections, 25 runs: 2 to 7 s each on 4 vCPUs, summing to 83 s.", "Our DFT code, r²SCAN single point, 7 runs (1 k-point): from 30 s (96 atoms) to 2.8 min (97 atoms, spin-polarised, charged cell) on 4 vCPUs (Intel Xeon), summing to 11 min.", "Our DFT code, r²SCAN single point with band energies (24 atoms, 90 k-points, bands at 14 k-points): 28 s on 4 vCPUs (Intel Xeon).", "Its runs, timed or not, include those on the perfect crystal, and any on an element, but not those behind its hull of competing phases."]}}